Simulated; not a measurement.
{"formula": "CmSbSe", "space_group": "P4/nmm", "property": "band gap", "method": {"name": "HSE06, without phonons or spin–orbit coupling", "program": "dft", "known_error": "In our tests HSE06 left no gap in two magnets that are measured to have one of about 1 eV or more."}, "notes": ["The calculation keeps the crystal's symmetry, so it could miss a gap that needs orbitals or charges to order, or atoms to pair.", "The remaining notes are on the crystal's structure and ground state.", "Nearly all the compounds of Cm from which the hull is built are copies of like elements' compounds, so a missing competing phase is likelier than usual."], "caution": "The crystal's structure or ground state is in some doubt; see the notes after the results.", "values": {"band_gap_eV": 0.0}, "structure": {"origin_choice": 2, "cell": {"a": 4.168, "c": 8.96}, "sites": [["Cm", "2c", 0.25, 0.25, 0.2961], ["Sb", "2a", 0.75, 0.25, 0], ["Se", "2c", 0.25, 0.25, 0.6266]], "relaxed_in": "r²SCAN+rVV10", "starting_structure": "a guess, made by putting other elements into another crystal's structure, with its cell estimated from like compounds, by learned potentials and a fit to DFT's volumes"}, "ground_state": {"method": "r²SCAN+rVV10", "program": "dft", "energy_above_hull_meV_per_atom": 0, "band_gap_eV": 0.0, "band_gap_with_spin_orbit_eV": 0.0, "magnetic_order": "antiferromagnetic"}, "notes_on_the_results": {"notes": ["The valence and conduction bands overlap, by at least 0.22 eV.", "The remaining notes are on the crystal's structure and ground state.", "r²SCAN+rVV10 can choose the wrong magnetic order in a metal."]}, "run_times": {"this_property": ["HSE06 single point with band energies (12 atoms, 72 k-points, bands at 6 k-points, spin-polarised): 15 min on 16 vCPUs (Intel Xeon).", "PBEsol+U single point (12 atoms, 8 k-points, spin-polarised): 15 s on 4 vCPUs (Intel Xeon).", "HSE06 single point (12 atoms, 72 k-points, spin-polarised): 11 min on 16 vCPUs (Intel Xeon).", "Together these used 6.8 vCPU-hours."]}}